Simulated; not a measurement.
{"formula": "Ag5Zn2Ga5", "space_group": "C2/m", "property": "optical response and colour of a metal", "method": {"name": "r²SCAN", "program": "dft", "known_error": "In our tests on 21 metals, its reflectance near 633 nm missed the measured one by 4 percentage points in the median, but by 19 to 28 in copper, TiN and AuAl₂, and in an earlier test by 38 in VN."}, "notes": ["The spectrum is that of independent particles, without local fields or spin–orbit coupling. The free electrons' damping isn't calculated, but taken as 0.1 eV. The transitions between bands are smeared by 0.1 eV, and their lifetimes, which would smooth peaks and dips, are left out.", "A reflectance is a flat surface's at normal incidence, and the colour is that of its mirror reflection in daylight. They and ε are means over polarisations. The film is free-standing and has that mean ε, and the sunlight is AM1.5G. The sphere is far smaller than the wavelength, and a value for a range is a mean over photon energy.", "r²SCAN puts the filled d bands of Ag too high, so any transitions from them begin too low, in a true metal by some tenths of an eV.", "The lowest plasmon is taken as the first energy at which ε₁ rises through zero with an ε₂ under 2, or under 5 if that zero is sharp. The strongest peak of energy loss can lie far higher. Over 8 eV ε₁ often grazes zero, so the plasmon can be many eV wide, and another zero could have counted. Its energy hasn't been tested against measurement."], "values": {"unscreened_plasma_energy_of_free_electrons_eV": 5.96, "least_unscreened_plasma_energy_over_polarisations_eV": 5.04, "polarisation_of_plasmon_and_onset": "in the direction in which the crystal conducts best", "lowest_plasmon_eV": 11.37, "interband_onset_eV": null, "reflectance_percent": {"450 nm": 74, "550 nm": 77, "633 nm": 78, "650 nm": 78}, "permittivity_at_633_nm": {"ε1": -24, "ε2": 23}, "interband_ε2": {"0.5 eV": 148, "0.75 eV": 92, "1 eV": 55, "1.25 eV": 45, "1.5 eV": 38, "2 eV": 22, "3 eV": 9.4, "5 eV": 3.2}, "plasmonic_quality_−ε1/ε2_at_633_nm": 1.1, "colour_CIELAB": {"L*": 90, "a*": 0, "b*": 2, "C*": 2}, "sunlight_absorbed_by_an_opaque_piece_percent": 21, "daylight_through_a_10_nm_film_percent": 17, "width_of_hyperbolic_range_eV": 0.0, "absorption_of_a_small_sphere_in_water_um2_per_um3": {"400 to 700 nm": 9.7, "700 to 1350 nm": 2.3}, "mean_interband_ε2_from_800_to_2500_nm": 70}, "structure": {"cell": {"a": 11.847, "b": 4.618, "c": 7.971, "beta": 105.59}, "sites": [["Ag", "2a", 0, 0, 0], ["Ag", "4i", 0.2048, 0, 0.8889], ["Ag", "4i", 0.2346, 0, 0.265], ["Zn", "4i", 0.0231, 0, 0.3476], ["Ga", "2d", 0, 0.5, 0.5], ["Ga", "4i", 0.3092, 0, 0.6138], ["Ga", "4i", 0.4279, 0, 0.1197]], "relaxed_in": "r²SCAN", "starting_structure": "a calculated one from the Alexandria database"}, "ground_state": {"method": "r²SCAN", "program": "dft", "energy_above_hull_meV_per_atom": 79, "magnetic_order": "none"}, "notes_on_the_results": {"notes": ["The free electrons' plasma energy is 5.96 eV (7.0 along b, 5.7 nearly perpendicular to the bc plane and 5.0 at 6° from c). The plasmon is given for light polarised in the direction in which the crystal conducts best. With the transitions between bands, the lowest plasmon lies at 11.37 eV, where that polarisation's ε₁ rises through zero and ε₂, with the free electrons' part, is 1.1.", "For light polarised in the direction in which the crystal conducts best, the ε₂ of the transitions between bands is already over 1 at 0.3 eV, the lowest energy that is looked at, so no onset is given. A clear window, in which it stays under 1 just above the plasmon, is looked for only where the plasmon lies under 5 eV.", "At 633 nm, by axis, ε is −31 + 18i along b, −25 + 23i nearly perpendicular to the bc plane and −17 + 27i at 9° from c. Depending on the polarisation, the reflectance runs from 72 to 84%, a contrast of 12 points.", "The absorption of a small sphere of it in water has no strong, clear peak between 0.5 and 5 eV, but rises to 162 μm² per μm³ by 5 eV. The sphere's plasmon needs ε₁ near −3.5 and a small ε₂."]}, "run_times": {"this_property": ["r²SCAN single point with independent-particle optics (12 atoms, 288 k-points, 156 bands, k·p interpolation between the k-points): 39 s on 16 vCPUs (AMD EPYC)."]}}